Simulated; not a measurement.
{"formula": "Sr6Bi3O", "space_group": "Cmc2_1", "property": "orbital make-up of the electronic states", "method": {"name": "r²SCAN+rVV10, with Löwdin's projections of the states", "program": "our DFT code", "known_error": "In our tests on 61 crystals, our DFT code and VASP agreed within 0.05 eV on a centre and 1 point on a share nine times in ten, but another choice of orbitals often changes a share by 10 to 60% of itself, and typically moves a centre by 0.1 eV, or by 0.3 for an early metal's d and 0.7 for a metal's p."}, "notes": ["Our DFT code projects the states on free atoms' orbitals, made orthogonal by Löwdin's method, and our own script averages over energy, so counts and shares are approximate.", "A shell's centre is the mean energy of the middle 80% of its filled states, over all its element's atoms, and its marks are the means around their 10% and 90% points. Its count includes its share of the bonds, so a formally empty shell has one too.", "What a shell has below the lowest energy that is counted, as in the 2s bands of N, O and F, is left out, so its count can be short.", "Energies are from the Fermi level, and states are counted down to −12 eV, or −17 for Bi 6s. A shell may have gaps between its marks, so its centre is a mean and needn't be a level. Weight in a distant band can pull a mark far out, and the centre too.", "Densities of states are of both spins, and are converged to about 5%, except beside narrow peaks and in dips. Those at the Fermi level are averaged over about 0.1 eV, so beside a steep edge they take in its tail.", "The rest of the states lies in shells that aren't named, such as most elements' outer s, or in no orbital, as between the atoms. Most metals' empty p shells aren't projected on, so their neighbours' counts and shares take in part of that weight.", "The empty d shell of Sr is projected on for the shares, and not for the counts.", "The d shell of Sr is wide enough to take in part of the neighbours' states, so its weight at the Fermi level can be too high.", "These states are calculated without spin–orbit coupling, which would split Bi 6p."], "structure": {"cell": {"a": 12.804, "b": 15.92, "c": 7.674}, "sites": [["Sr", "4a", 0, 0.052, 0], ["Sr", "4a", 0, 0.2162, 0.4246], ["Sr", "8b", 0.1457, 0.2583, 0.9784], ["Sr", "8b", 0.1576, 0.4828, 0.4338], ["Bi", "4a", 0, 0.3809, 0.7122], ["Bi", "8b", 0.1777, 0.1062, 0.6637], ["O", "4a", 0, 0.1911, 0.1171]], "relaxed_in": "r²SCAN+rVV10", "starting_structure": "a calculated one from the Alexandria database"}, "values": {"filled_shells": {"Bi 6s": {"electrons_per_atom": 1.8, "centre_eV": -11.01, "lower_mark_eV": -11.2, "upper_mark_eV": -10.7}, "Bi 6p": {"electrons_per_atom": 4.9, "centre_eV": -2.43, "lower_mark_eV": -3.3, "upper_mark_eV": -1.8}, "O 2p": {"electrons_per_atom": 5.4, "centre_eV": -4.54, "lower_mark_eV": -4.6, "upper_mark_eV": -4.3}}, "states_at_the_fermi_level_per_eV_per_atom": 0.4, "mean_states_per_eV_per_atom_in_ranges_from_the_fermi_level": {"−1.5 to 0 eV": 0.066, "−0.3 to 0 eV": 0.27, "0 to 0.3 eV": 0.66, "0 to 1.5 eV": 0.77}, "shares_at_the_fermi_level_percent": {"Sr 4d": 65, "Bi 6p": 7, "Bi 6s": 2, "O 2p": 1, "the rest": 25}, "states_at_the_fermi_level_per_eV_per_atom_of_its_element": {"Sr 4d": 0.43, "Bi 6s": 0.028, "Bi 6p": 0.092, "O 2p": 0.033}}, "ground_state": {"method": "r²SCAN+rVV10", "program": "our DFT code", "energy_above_hull_meV_per_atom": 147, "magnetic_order": "none"}, "notes_on_the_results": {"notes": ["Within 1.5 eV of the Fermi level the density of states, per eV and atom and averaged over about 0.1 eV, is highest (1.04) at +0.70 eV. Unaveraged, it is under 0.002, as in a gap or a very light band, from about −1.68 to −0.93 eV."]}, "run_times": {"this_property": ["Our DFT code, r²SCAN+rVV10 single point with density of states, 2 runs (20 atoms, 80 k-points, 441-point k-mesh for the density of states): 2.8 to 4.0 min each on 16 vCPUs (AMD EPYC).", "Of these, the runs added for the analysis of the shells (methods run: r²SCAN+rVV10) used 64 vCPU-minutes.", "Of these, the runs added for the analysis of the Fermi level (methods run: r²SCAN+rVV10) used 45 vCPU-minutes.", "A calculation may also rest on runs that weren't added for it."]}}